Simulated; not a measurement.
{"formula": "Na2SrThCl8", "space_group": "P2/m", "property": "refractive index and optical absorption", "method": {"name": "r²SCAN+rVV10 by independent particles, moved to HSE06's gap, without excitons, local fields, phonons or spin–orbit coupling", "program": "dft", "known_error": "In our tests on 54 crystals with direct gaps over 1.2 eV, it missed the refractive index measured below the gap by 3% on average, while Abbe numbers were about a quarter too high, and absorption near the edge was often only half the measured."}, "notes": ["The onsets rest on HSE06's gap, which is too narrow in such halides, and leave out excitons, which lower a real edge and so take back part of that error. In our tests on five, that gap lay from 1.5 eV under the measured edge of absorption to 0.3 above it.", "The remaining notes are on the crystal's structure and ground state.", "The gap of a halide in r²SCAN+rVV10 is typically 25 to 35% too narrow, by our tests."], "structure": {"cell": {"a": 6.304, "b": 8.644, "c": 6.457, "beta": 91.37}, "sites": [["Na", "2i", 0, 0.2351, 0], ["Sr", "1g", 0.5, 0, 0.5], ["Th", "1h", 0.5, 0.5, 0.5], ["Cl", "2m", 0.2332, 0, 0.1538], ["Cl", "2n", 0.2408, 0.5, 0.165], ["Cl", "4o", 0.2636, 0.2695, 0.6573]], "relaxed_in": "r²SCAN+rVV10", "starting_structure": "a calculated one from the Alexandria database"}, "values": {"refractive_index_at_long_wavelengths": 1.66, "electronic_permittivity": 2.76, "refractive_index_at_589_nm": 1.68, "refractive_index_at_589_nm_by_polarisation": {"at 38° from a": 1.66, "along b": 1.69, "at 40° from c": 1.7}, "birefringence_at_long_wavelengths": 0.032, "birefringence_at_589_nm": 0.035, "abbe_number": 42, "onset_of_direct_absorption_at_1_per_μm_eV": 5.61, "onset_above_band_gap_eV": 0.39, "onset_of_direct_absorption_at_10_per_μm_eV": 6.48, "direct_absorption_at_589_nm_per_μm": 0, "efficiency_of_an_ideal_solar_cell_0.5_μm_thick_by_direct_absorption_percent": 0.0}, "ground_state": {"method": "r²SCAN+rVV10", "program": "dft", "energy_above_hull_meV_per_atom": 80, "magnetic_order": "none"}, "notes_on_the_results": {"notes": ["Every transition is moved up by 1.10 eV, which makes the least direct gap 5.22 eV, as in HSE06. That is also its band gap.", "The transition across r²SCAN+rVV10's least direct gap, at Γ, is forbidden or nearly so: its Kane energy 2|p|²/m is under 0.01 eV. The first transition at that point whose mean Kane energy is 1 eV or more lies 1.46 eV higher.", "Direct absorption that is under 1 per μm, but can still matter in a thick piece, begins at the least direct gap of 5.22 eV.", "Some polarisation reaches 1 per μm at 5.47 eV, and at 5.69 eV all of them do, a spread of 0.22 eV. The first polarisation lies at 21° from a and the last at 43° from c, 69° apart. In between, the strongest absorption falls back to 0.81 per μm, at 5.53 eV.", "Up to 12 eV, the mean ε₂, smoothed by 0.1 eV, has peaks of 1.7 at 6.8 eV, 3.3 at 7.6 eV, 3.5 at 8.8 eV and 4.4 at 10.8 eV."]}, "run_times": {"this_property": ["HSE06 single point with band energies (12 atoms, 20 k-points, bands at 8 k-points): 22 s on 16 vCPUs (Intel Xeon).", "r²SCAN+rVV10 single point with independent-particle optics (12 atoms, 60 k-points, 128 bands, k·p interpolation between the k-points): 94 s on 4 vCPUs (Intel Xeon).", "r²SCAN+rVV10 single point with independent-particle optics (12 atoms, 60 k-points, 1 k-point for the optics, 48 empty bands): 52 s on 4 vCPUs (Intel Xeon).", "Together these used 16 vCPU-minutes."]}}